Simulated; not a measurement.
{"formula": "MnInO3", "space_group": "P6_3cm", "property": "electronic permittivity and Born charges", "method": {"name": "HSE06 perturbation theory, with the ions held, on the structure from r²SCAN+U (U = 1.7 eV on Mn), in its magnetic order and averaged over that order's domains", "program": "dft", "known_error": "In our tests of HSE06 on 15 magnetic insulators, beside four in which it gave no value or didn't finish, the electronic permittivity was typically 6% from the measured one, and no crystal's mean error was much over 10%, except in two compounds of Eu, whose values were 20 and 51% too high."}, "notes": ["The indices and the reflectance, at normal incidence, hold well below the gap and above the vibrations, and the polarisability is by Clausius and Mossotti's relation. A single permittivity is a mean over directions, and the single index and the reflectance follow from the mean electronic permittivity. The principal indices are listed lowest first, and the birefringence is their spread.", "Tensors have x along a and y in the plane of a and b, and a Born tensor is that of the atom at its site's listed position, with a row for each direction of the field. An element's sites are numbered in the structure's order.", "The structure's stability wasn't tested in HSE06.", "The remaining notes are on the crystal's structure and ground state.", "In our tests on oxides, the gap in r²SCAN with a U missed measured ones by 0.5 eV on average, and was about as often too wide as too narrow.", "r²SCAN+U can choose the wrong magnetic order, or give one to a crystal that really has none."], "caution": "Some of these results are doubtful; see the notes after them.", "values": {"electronic_permittivity": 4.9, "refractive_index": 2.21, "principal_refractive_indices": [2.179, 2.179, 2.284], "birefringence": 0.105, "reflectance_below_the_gap": 0.143, "electronic_polarisability_Å3_per_formula_unit": 7.82, "electronic_permittivity_tensor": [[4.75, 0, 0], [0, 4.75, 0], [0, 0, 5.22]], "born_charges_e": [{"site": "Mn", "mean": 3.65, "tensor": [[3.3, 0, -0.29], [0, 3.45, 0], [-0.11, 0, 4.19]]}, {"site": "In1", "mean": 3.59, "tensor": [[3.48, 0, 0], [0, 3.48, 0], [0, 0, 3.79]]}, {"site": "In2", "mean": 3.56, "tensor": [[3.46, -0.11, 0], [0.11, 3.46, 0], [0, 0, 3.75]]}, {"site": "O1", "mean": -2.6, "tensor": [[-3.18, 0, 0], [0, -3.18, 0], [0, 0, -1.44]]}, {"site": "O2", "mean": -2.65, "tensor": [[-3.29, 0.03, 0], [-0.03, -3.29, 0], [0, 0, -1.37]]}, {"site": "O3", "mean": -2.29, "tensor": [[-1.78, 0, -0.2], [0, -1.84, 0], [-0.14, 0, -3.25]]}, {"site": "O4", "mean": -2.29, "tensor": [[-1.8, 0, -0.13], [0, -1.76, 0], [-0.15, 0, -3.31]]}]}, "structure": {"cell": {"a": 5.912, "c": 11.479}, "sites": [["Mn", "6c", 0.3347, 0, 0], ["In", "2a", 0, 0, 0.2281], ["In", "4b", "1/3", "2/3", 0.2633], ["O", "2a", 0, 0, 0.0259], ["O", "4b", "1/3", "2/3", 0.4832], ["O", "6c", 0.3098, 0, 0.8348], ["O", "6c", 0.3589, 0, 0.1646]], "relaxed_in": "r²SCAN+U (U = 1.7 eV on Mn)", "starting_structure": "a calculated one from the Materials Project"}, "ground_state": {"method": "r²SCAN+U", "program": "dft", "energy_above_hull_meV_per_atom": 0, "magnetic_order": "ferrimagnetic", "kind_of_order_is_decided_in_this_method": false}, "notes_on_the_results": {"notes": ["Where the gap without exact exchange is narrow or closed, as it is here, HSE06's electronic permittivity can be far off.", "The remaining notes are on the crystal's structure and ground state.", "The magnetic order is undecided, since the lowest states are too close to rank with confidence."]}, "run_times": {"this_property": ["HSE06 single point (30 atoms, 24 k-points, spin-polarised): 7.2 min on 16 vCPUs (AMD EPYC).", "HSE06 DFPT permittivity and Born charges with their ground state (30 atoms, 24 k-points, further k-points of its own for the field's response, spin-polarised): 11 min on 32 vCPUs (AMD EPYC).", "Together these used 8.0 vCPU-hours."]}}